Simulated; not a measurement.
{"formula": "Y2W4Al3C3", "space_group": "C2/c", "property": "relaxed structure and formation energy", "method": {"name": "r²SCAN", "program": "our DFT code", "known_error": "On alloys and other crystals with few anions or none in our tests, it missed measured formation enthalpies by 0.05 eV per atom and volumes by 1.5% on average. Its competing phases and elements may have used any of our builds. Put on one zero, their energies agreed within 0.13 meV per atom in nine of ten, but about one magnetic run in fifty ended in another state."}, "notes": ["A learned potential took the relaxation's first steps, and DFT finished it. No distortion of lower symmetry was looked for, except any that an order of spins or orbitals brings, so the crystal may be unstable against one.", "The values with spin–orbit coupling rest on a further run, with no atom moved. All the others leave it out. In our tests on six compounds, our DFT code and VASP differed by 0.01 eV per atom on average in the coupling's effect on the formation energy.", "The hull is built from a list of measured and predicted phases of these elements, in the same method. Most of those were relaxed by a learned potential and then loosely by DFT, which in a few left the potential's cell as it was.", "In our tests the cohesive energies of 22 transition metals missed by 0.4 eV per atom on average, and a compound carries its elements' errors in proportion.", "The states at the Fermi level are averaged over about 0.1 eV.", "A label such as W1 counts that element's sites, in the structure's order.", "The formation energy is relative to hcp Y (ferromagnetic in r²SCAN, unlike the real metal; the moments lower that metal by about 40 meV per Y atom), bcc W, fcc Al and graphite.", "Our list of phases has no other structure of this formula, so none was compared."], "structure": {"cell": {"a": 9.517, "b": 5.499, "c": 14.118, "beta": 103.59}, "sites": [["Y", "8f", 0.0386, 0.0805, 0.8808], ["W", "8f", 0.1097, 0.4016, 0.0768], ["W", "8f", 0.2305, 0.4244, 0.423], ["Al", "4e", 0, 0.4195, 0.25], ["Al", "8f", 0.2478, 0.1597, 0.2519], ["C", "4c", 0.25, 0.25, 0], ["C", "8f", 0.0872, 0.2606, 0.4999]], "relaxed_in": "r²SCAN", "before_relaxation": {"source": "a calculated one from the Open Quantum Materials Database", "space_group": "C2/c", "cell": {"a": 9.556, "b": 5.525, "c": 14.155, "beta": 103.59}, "sites": [["Y", "8f", 0.0389, 0.0809, 0.8812], ["W", "8f", 0.1099, 0.4023, 0.0773], ["W", "8f", 0.2301, 0.4239, 0.4227], ["Al", "4e", 0, 0.4207, 0.25], ["Al", "8f", 0.2476, 0.1598, 0.252], ["C", "4c", 0.25, 0.25, 0], ["C", "8f", 0.0867, 0.2594, 0.5]]}}, "values": {"formation_energy_eV_per_atom": -0.359, "energy_above_hull_meV_per_atom": 0, "cohesive_energy_eV_per_atom": 6.5, "band_gap_eV": 0.0, "states_at_fermi_level_per_eV_per_atom": 0.49, "unenhanced_sommerfeld_coefficient_mJ_per_K2_per_mol_of_atoms": 1.15, "density_g_per_cm3": 9.53, "volume_Å3_per_atom": 14.96, "magnetic_order": "none", "formation_energy_with_spin_orbit_eV_per_atom": -0.347, "band_gap_with_spin_orbit_eV": 0.0, "states_at_fermi_level_with_spin_orbit_per_eV_per_atom": 0.49, "dimensions_of_bonding": 3, "is_polar": false, "nearest_neighbours_Å": {"W–C": 2.08, "Y–C": 2.48, "Al–Al": 2.75}, "neighbours": {"Y": "3 C (1 at 2.48 and 2 at 2.49 Å), 8 W at 3.13 to 3.30 Å, 6 Al at 3.21 to 3.39 Å and 1 Y at 3.59 Å", "W1 and W2": "3 C at 2.08 to 2.14 Å, 3 Al at 2.84 to 2.88 Å, 5 W at 2.85 to 3.25 Å and 4 Y at 3.13 to 3.30 Å", "Al1 and Al2": "4 Al at 2.75 Å, 4 W at 2.84 to 2.88 Å and 4 Y at 3.21 to 3.39 Å", "C1": "4 W at 2.08 Å and 2 Y at 2.48 Å [CW₄Y₂ octahedron, angles 86 to 94°]", "C2": "4 W (2 at 2.08, 1 at 2.13 and 1 at 2.14 Å) and 2 Y at 2.49 Å [CW₄Y₂ octahedron, angles 84 to 101°]"}, "lowest_mixture_of_other_formulas": [{"formula": "YAl2", "space_group": "Fd-3m", "share_of_atoms": 0.375, "formation_energy_eV_per_atom": -0.581, "structure_is_from": "the Materials Project"}, {"formula": "WC", "space_group": "P-6m2", "share_of_atoms": 0.375, "formation_energy_eV_per_atom": -0.177, "structure_is_from": "the Materials Project"}, {"formula": "Y2W2C3", "space_group": "C2/m", "share_of_atoms": 0.146, "formation_energy_eV_per_atom": -0.426, "structure_is_from": "OQMD"}, {"formula": "W", "share_of_atoms": 0.104}], "energy_above_that_mixture_meV_per_atom": -12}, "notes_on_the_results": {"notes": ["Through its 3 C, Y shares edges with 1 Y and 2 W, and corners with 1 Y (Y–C–Y 180°) and 8 W. Through its 3 C, each W shares edges with 1 Y and 2 W, and corners with 4 Y and 5 W (W–C–W 94 to 180°). That count leaves out Al.", "No lower state came from starting with parallel or opposed spins."]}, "run_times": {"relaxation_and_ground_state": ["The learned potential PET-MAD, first guess at the structure, which DFT may not use (24 atoms): 10 s on 4 vCPUs (Intel Xeon).", "Our DFT code, r²SCAN single point, 13 runs: from 5 s (24 atoms, 96 k-points, light settings) to 31 s (48 atoms, 48 k-points, spin-polarised, light settings) on 16 vCPUs (AMD EPYC), summing to 3.4 min.", "Our DFT code, r²SCAN relaxation (24 atoms, 120 k-points, 6 steps): 22 s on 16 vCPUs (AMD EPYC).", "Our DFT code, r²SCAN single point with band energies (24 atoms, 144 k-points, bands at 164 k-points): 28 s on 16 vCPUs (AMD EPYC).", "Our DFT code, r²SCAN single point with density of states (24 atoms, 54 k-points, 432-point k-mesh for the density of states): 19 s on 16 vCPUs (AMD EPYC).", "Our DFT code, r²SCAN+SOC single point with density of states (24 atoms, 54 k-points, 432-point k-mesh for the density of states): 61 s on 16 vCPUs (AMD EPYC).", "Together these used 90 vCPU-minutes."]}}